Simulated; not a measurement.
{"formula": "CaAg2In2", "space_group": "C2/m", "property": "plasma frequency and Fermi velocity", "method": {"name": "r²SCAN", "program": "The DFT code and BoltzTraP2 26.3.1", "known_error": "In our tests on 28 metals, its plasma frequencies missed the measured ones by 13% in the median and were mostly too high, most of all in the magnets Fe and FeSn, at 1.7 and 2.6 times the measured."}, "notes": ["BoltzTraP2 interpolated the bands from 1326 irreducible k-points. The sums over the Fermi surface are at 300 K, without spin–orbit coupling. The plasma frequency is Drude's, unscreened. All electrons are taken to have one mean free path λ, which isn't calculated. Correlations that make electrons heavier are left out."], "values": {"plasma_frequency_eV": 5.39, "rms_fermi_velocity_1e5_m_per_s": 7.96, "resistivity_times_mean_free_path_1e-16_ohm_m2": 14.3, "lowest_plasma_frequency_eV": 4.88, "highest_plasma_frequency_eV": 6.14, "resistivity_times_mean_free_path_along_best_axis_1e-16_ohm_m2": 11.8, "resistivity_times_mean_free_path_along_worst_axis_1e-16_ohm_m2": 16.7}, "structure": {"cell": {"a": 10.57, "b": 4.668, "c": 5.365, "beta": 113.07}, "sites": [["Ca", "2a", 0, 0, 0], ["Ag", "4i", 0.2703, 0, 0.8713], ["In", "4i", 0.3522, 0, 0.4406]], "relaxed_in": "r²SCAN", "starting_structure": "a calculated one from the Alexandria database"}, "ground_state": {"method": "r²SCAN", "program": "dft", "energy_above_hull_meV_per_atom": 71, "magnetic_order": "none"}, "notes_on_the_results": {"notes": ["The plasma frequency is 6.14 eV at 21° from [10−1], 5.07 along b and 4.88 at 18° from [101], with a root mean square of 5.39. On their own k-mesh, these sums have 0.43 states per eV and atom at the Fermi level.", "The resistivity times λ is 11.8 × 10⁻¹⁶ Ω m² at 16° from [10−1], 15.5 along b and 16.7 at 22° from [101], with a harmonic mean of 14.3."]}, "run_times": {"this_property": ["r²SCAN single point with band energies (5 atoms, 384 k-points, bands at 184 k-points): 21 s on 4 vCPUs (AMD EPYC).", "r²SCAN single point with band energies, 4 runs (5 atoms, 384 k-points): from 11 s (bands at 523 k-points) to 13 s (bands at 1,326 k-points) on 16 vCPUs (AMD EPYC), summing to 47 s.", "BoltzTraP2, band interpolation and Boltzmann transport, 3 runs (5 atoms, 4 bands): from 10 s (184 irreducible k-points) to 13 s (1,326 irreducible k-points) on 4 vCPUs (Intel Xeon), summing to 34 s.", "Together these used 16 vCPU-minutes."]}}